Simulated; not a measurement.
{"formula": "AcNiRhO6", "space_group": "P312", "property": "refractive index and optical absorption", "method": {"name": "r²SCAN+U by independent particles, moved to HSE06's gap, without excitons, local fields, phonons or spin–orbit coupling", "program": "dft", "known_error": "In our test on pyrite, in which so large a shift was set by d levels, this method put the edge of absorption over 1 eV too high."}, "notes": ["Spin–orbit coupling, which is left out, may change the gap and this spectrum.", "The onsets share the error of HSE06's gap. In our one test on a magnet of a 4d or 5d metal HSE06's gap was about 2 eV wider than the measured one, and in 44 magnetic insulators of 3d metals it missed by 0.7 eV on average.", "The remaining notes are on the crystal's structure and ground state.", "The magnetic orders were compared without spin–orbit coupling, which is strong on Rh, and can change which is lowest.", "r²SCAN+U can choose the wrong magnetic order, or give one to a crystal that really has none."], "caution": "Some of these results are doubtful; see the notes after them.", "structure": {"cell": {"a": 5.045, "c": 5.356}, "sites": [["Ni", "1a", 0, 0, 0], ["Rh", "1c", "1/3", "2/3", 0], ["Ac", "1f", "2/3", "1/3", 0.5], ["O", "6l", 0.0405, 0.3211, 0.1989]], "relaxed_in": "r²SCAN+U (U = 2.4 eV on Ni)", "starting_structure": "a calculated one from the Alexandria database"}, "values": {"refractive_index_at_long_wavelengths": 2.77, "electronic_permittivity": 7.65, "refractive_index_at_589_nm": 3.71, "refractive_index_at_589_nm_by_polarisation": {"across c": 3.45, "along c": 4.18}, "birefringence_at_long_wavelengths": 0.163, "birefringence_at_589_nm": 0.729, "abbe_number": null, "onset_of_direct_absorption_at_1_per_μm_eV": 1.72, "onset_above_band_gap_eV": 0.11, "onset_of_direct_absorption_at_10_per_μm_eV": 1.8, "direct_absorption_at_589_nm_per_μm": 0.33, "efficiency_of_an_ideal_solar_cell_0.5_μm_thick_by_direct_absorption_percent": 23.4}, "ground_state": {"method": "r²SCAN+U", "program": "dft", "energy_above_hull_meV_per_atom": 81, "magnetic_order": "antiferromagnetic"}, "notes_on_the_results": {"notes": ["The shift to HSE06's gap, of 1.14 eV, is probably set by d or f levels. It would then be false for the other transitions, and this spectrum far from the real one.", "Every transition is moved up by 1.14 eV, which makes the least direct gap 1.72 eV, as in HSE06. The band gap in HSE06 is 1.61 eV, and without phonons nothing is absorbed between the two.", "The transition across r²SCAN+U's least direct gap is weak: its Kane energy 2|p|²/m is 0.01 eV, as a mean over polarisations (0.02 across c and 0.00 along c). No transition at that point up to 3.0 eV higher has a mean Kane energy of 1 eV. But absorption is strong just above that gap, so the transition across the least direct gap doesn't describe the edge.", "The polarisations' onsets lie close together: their spread, from where one reaches 1 per μm to where all do, is 0.08 eV.", "Up to 9 eV, the mean ε₂, smoothed by 0.1 eV, has 6 peaks, of which the lowest in energy and the most prominent are 2.1 at 1.8 eV, 7.2 at 2.3 eV, 9.5 at 2.9 eV and 8.4 at 6.8 eV.", "Light of 589 nm lies above the direct gap, so the index there is the real part of a complex one, which we haven't tested and which can change fast with the wavelength. The mean index doesn't rise from 656 nm to 486, where it is 3.05 and 2.92, so it has no Abbe number.", "Sunlight (AM1.5G) offers 25.3 mA/cm² above the band gap of 1.61 eV, of which a film 500 nm thick on a mirror, with no reflection at its front, absorbs 19.5 by direct transitions. With only the radiative loss of a perfect absorber with that gap, a film's efficiency would be 23.4%. That is as uncertain as the absorption near the edge.", "The shift exceeds the gap that it corrects, so the strength of the absorption near the edge is uncertain. Where that absorption is strong, the index is uncertain too, even at long wavelengths. In a magnet one shift for all transitions is crude, and those within an ion's own shell, which colour many such crystals, are missing.", "HSE06 can hold up moments and open a false gap in a compound of a 4d or 5d metal that is really a metal, as many ruthenates and molybdates are.", "If this gap lies between the filled and the empty d levels of Ni, HSE06 may overstate it, since in pyrite it sets such levels over 1 eV farther apart than GW does (Zhang and Jiang, 2021, Front. Chem. 9, 747972). The onsets would then be too high, and the index too low.", "The remaining notes are on the crystal's structure and ground state.", "The crystal has moments on Rh, which has no U, and in our tests on such compounds the gap in r²SCAN+U was typically a third of HSE06's."]}, "run_times": {"this_property": ["HSE06 single point with band energies (18 atoms, 32 k-points, bands at 3 k-points, spin-polarised): 86 s on 32 vCPUs (Intel Xeon).", "r²SCAN+U single point with independent-particle optics, 2 runs (18 atoms, 256 k-points, spin-polarised): 59 s (1 k-point for the optics, 68 empty bands) and 9.6 min (96 empty bands, k·p interpolation between the k-points) on 16 vCPUs.", "Together these used 3.6 vCPU-hours."]}}